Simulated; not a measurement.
{"formula": "HfTiNb14", "space_group": "Cmmm", "property": "plasma frequency and Fermi velocity", "method": {"name": "r²SCAN", "program": "The DFT code and BoltzTraP2 26.3.1", "known_error": "In our tests on 28 metals, its plasma frequencies missed the measured ones by 13% in the median and were mostly too high, most of all in the magnets Fe and FeSn, at 1.7 and 2.6 times the measured."}, "notes": ["BoltzTraP2 interpolated the bands from 13520 irreducible k-points. The sums over the Fermi surface are at 300 K, without spin–orbit coupling. The plasma frequency is Drude's, unscreened. All electrons are taken to have one mean free path λ, which isn't calculated. Correlations that make electrons heavier are left out."], "values": {"plasma_frequency_eV": 6.06, "rms_fermi_velocity_1e5_m_per_s": 4.22, "resistivity_times_mean_free_path_1e-16_ohm_m2": 6.23, "lowest_plasma_frequency_eV": 5.21, "highest_plasma_frequency_eV": 7.15, "resistivity_times_mean_free_path_along_best_axis_1e-16_ohm_m2": 4.45, "resistivity_times_mean_free_path_along_worst_axis_1e-16_ohm_m2": 8.61}, "structure": {"cell": {"a": 6.634, "b": 9.484, "c": 9.253}, "sites": [["Hf", "2a", 0, 0, 0], ["Ti", "2b", 0.5, 0, 0], ["Nb", "2c", 0.5, 0, 0.5], ["Nb", "2d", 0, 0, 0.5], ["Nb", "4e", 0.25, 0.25, 0], ["Nb", "4f", 0.25, 0.25, 0.5], ["Nb", "8n", 0, 0.2502, 0.246], ["Nb", "8o", 0.2532, 0, 0.2597]], "relaxed_in": "r²SCAN", "starting_structure": "a calculated one from the Alexandria database"}, "ground_state": {"method": "r²SCAN", "program": "dft", "energy_above_hull_meV_per_atom": 29, "magnetic_order": "none"}, "notes_on_the_results": {"notes": ["The plasma frequency is 7.15 eV along a, 5.64 along b and 5.21 along c, with a root mean square of 6.06. On their own k-mesh, these sums have 1.43 states per eV and atom at the Fermi level.", "The resistivity times λ is 4.45 × 10⁻¹⁶ Ω m² along a, 7.12 along b and 8.61 along c, with a harmonic mean of 6.23."]}, "run_times": {"this_property": ["r²SCAN single point with band energies, 37 runs (16 atoms, 144 k-points): from 27 s (bands at 55 k-points) to 3.0 min (bands at 845 k-points) on 16 vCPUs, summing to 50 min.", "BoltzTraP2, band interpolation and Boltzmann transport, 5 runs (16 atoms, 18 bands): from 6 s (55 irreducible k-points) to 45 s (2,316 irreducible k-points) on 4 vCPUs (AMD EPYC), summing to 81 s.", "BoltzTraP2, band interpolation and Boltzmann transport, 2 runs (16 atoms, 18 bands): 2.7 min (6,360 irreducible k-points) and 11 min (13,520 irreducible k-points) on 32 vCPUs (Intel Xeon).", "Together these used 21 vCPU-hours."]}}